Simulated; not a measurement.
{"formula": "BaMnO4", "space_group": "P2_12_12_1", "property": "Bader charges", "method": {"name": "r²SCAN+U (U = 1.7 eV on Mn), with Bader's analysis of the density", "program": "our DFT code", "known_error": "In our tests on over 100 crystals, our DFT code's and VASP's mean charges of an element differed by 0.01 e in the median, and by about 0.3 e at most, in perchlorates, where our DFT code's match a calculation with all the electrons."}, "notes": ["A Bader charge is not an oxidation state: in a salt it's usually smaller, and in an alloy it also counts how the atoms share the space.", "Our own script averages the atoms' charges, and gives any maximum of the density on a bond between two like atoms of a non-metal or metalloid to those atoms.", "The remaining notes are on the crystal's structure and ground state.", "In our tests on oxides, the gap in r²SCAN with a U missed measured ones by 0.5 eV on average, and was about as often too wide as too narrow.", "r²SCAN+U can choose the wrong magnetic order, or give one to a crystal that really has none.", "With a U, an order of the d orbitals can distort a crystal far more than it really does."], "values": {"mean_charges_e": {"Ba": 1.7, "Mn": 2.01, "O": -0.93}, "mean_basin_volumes_Å3": {"Ba": 23.3, "Mn": 7.3, "O": 15.2}}, "structure": {"cell": {"a": 5.485, "b": 7.324, "c": 9.106}, "sites": [["Ba", "4a", 0.248, 0.0969, 0.183], ["Mn", "4a", 0.2477, 0.4424, 0.5574], ["O", "4a", 0.0079, 0.4299, 0.0803], ["O", "4a", 0.0078, 0.5729, 0.5856], ["O", "4a", 0.2428, 0.372, 0.3882], ["O", "4a", 0.2472, 0.2823, 0.6814]], "relaxed_in": "r²SCAN+U (U = 1.7 eV on Mn)", "starting_structure": "a calculated one from the Materials Project"}, "ground_state": {"method": "r²SCAN+U", "program": "our DFT code", "energy_above_hull_meV_per_atom": 69, "magnetic_order": "ferromagnetic"}, "notes_on_the_results": {"notes": ["The remaining notes are on the crystal's structure and ground state.", "The crystal's relaxation began in space group Pnma with 24 atoms in the primitive cell, and didn't keep that symmetry."]}, "run_times": {"this_property": ["Our DFT code, r²SCAN+U single point with Bader charges (24 atoms, 120 k-points, spin-polarised): 96 s on 16 vCPUs (AMD EPYC)."]}}